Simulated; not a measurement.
{"formula": "CsCdFe2Cl8", "space_group": "P-1", "property": "band gap", "method": {"name": "HSE06, without phonons or spin–orbit coupling", "program": "dft", "known_error": "In our tests on 44 magnetic insulators of 3d metals, HSE06 missed the measured gap, mostly an edge of absorption, by 0.7 eV on average, and was usually too wide."}, "notes": ["The least direct gap is taken within one spin.", "Coordinates of k are in the reciprocal axes of the conventional cell.", "The remaining notes are on the crystal's structure and ground state.", "r²SCAN+U+rVV10 can choose the wrong magnetic order, or give one to a crystal that really has none.", "With a U, an order of the d orbitals can distort a crystal far more than it really does."], "caution": "The crystal's structure or ground state is in some doubt; see the notes after the results.", "structure": {"cell": {"a": 6.412, "b": 9.812, "c": 11.02, "alpha": 112.08, "beta": 90.22, "gamma": 90.49}, "sites": [["Cs", "1a", 0, 0, 0], ["Cs", "1f", 0.5, 0, 0.5], ["Cd", "1e", 0.5, 0.5, 0], ["Cd", "1g", 0, 0.5, 0.5], ["Fe", "2i", 0.0003, 0.257, 0.7555], ["Fe", "2i", 0.4954, 0.2551, 0.2519], ["Cl", "2i", 0.0062, 0.0085, 0.6738], ["Cl", "2i", 0.1657, 0.659, 0.3935], ["Cl", "2i", 0.1697, 0.661, 0.0447], ["Cl", "2i", 0.1753, 0.6673, 0.7312], ["Cl", "2i", 0.3133, 0.3264, 0.115], ["Cl", "2i", 0.3434, 0.3284, 0.4466], ["Cl", "2i", 0.3519, 0.3328, 0.7748], ["Cl", "2i", 0.4971, 0.0149, 0.1699]], "relaxed_in": "r²SCAN+U+rVV10 (U = 2.5 eV on Fe)", "starting_structure": "a calculated one from the Alexandria database"}, "values": {"band_gap_eV": 1.21, "gap_type": "indirect", "valence_top_at": "Γ", "conduction_bottom_at": "zone-boundary point k = (0.5, −0.5, 0.5)", "least_direct_gap_eV": 1.26, "least_direct_gap_at": "zone-boundary point k = (0.5, 0, 0)", "sizes_of_the_largest_moments_within_atomic_spheres_μB": {"Fe": 3.92, "Cl": 0.17}}, "ground_state": {"method": "r²SCAN+U+rVV10", "program": "dft", "energy_above_hull_meV_per_atom": 58, "band_gap_eV": 0.71, "magnetic_order": "ferromagnetic", "kind_of_order_is_decided_in_this_method": false}, "notes_on_the_results": {"notes": ["Both edges belong to the minority spin.", "The remaining notes are on the crystal's structure and ground state.", "The crystal's relaxation began in space group R-3 with 12 atoms in the primitive cell, and didn't keep that symmetry.", "The magnetic order is undecided, since the lowest states are too close to rank with confidence.", "The gap depends on the order: in r²SCAN+U+rVV10 and on the same k-points, another state, with opposed spins and no net moment, has a gap that is 0.10 eV wider."]}, "run_times": {"this_property": ["HSE06 single point with band energies (24 atoms, 18 k-points, bands at 6 k-points, spin-polarised): 95 s on 32 vCPUs (Intel Xeon)."]}}